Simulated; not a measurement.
{"formula": "BaSr4Au2O8", "space_group": "I4/mmm", "property": "point defect", "of": {"defect": "Au on Ba's site"}, "method": {"name": "HSE06 supercell at one k-point, with the atoms held where r²SCAN left them after a search in PBEsol, and corrected for its size", "program": "VASP 6.6.1, with our DFT code for the band gap and the permittivities, and pydefect 0.10.1 for the correction"}, "notes": ["Charges from +3 to −3 were calculated, in a supercell of 60 atoms whose images lie 10.7 Å apart. There, at one mean-value k-point, away from Γ, VASP relaxed 21 defect structures with PBEsol, and then, with r²SCAN, the best at each charge that the defect held. A relaxation stops, often at its first step in the second functional, once it is predicted to gain under 4 meV more in the first or 8 meV in the second, and that gain is counted. One that runs out of steps may have up to 50 meV left. The size correction (after Kumagai and Oba) uses a static permittivity of 12.4 to 13.4 by axis.", "Each charge's spin was chosen at a k-point that splits degenerate levels, and in PBEsol unless another came close there, so a higher one may be the true one. Only the nearest neighbours are listed, so longer bonds may be left out.", "The remaining notes are on the crystal's structure and ground state.", "In our tests on compounds of Rh, Ir, Pd, Pt or Au with oxygen or a halogen, the gap in r²SCAN was typically 30 to 50% narrower than HSE06's, which may itself be too wide."], "caution": "Some of these results are doubtful; see the notes after them.", "values": {"host_band_gap_eV": 3.02, "stable_charges": [1, 0, -1, -2], "transition_levels": [{"charges": "+1/0", "above_valence_band_eV": 1.32, "below_conduction_band_eV": 1.7}, {"charges": "0/-1", "above_valence_band_eV": 1.43, "below_conduction_band_eV": 1.59}, {"charges": "-1/-2", "above_valence_band_eV": 2.95, "below_conduction_band_eV": 0.06}]}, "structure": {"cell": {"a": 8.434, "c": 6.584}, "sites": [["Ba", "2a", 0, 0, 0], ["Sr", "8h", 0.2784, 0.2784, 0], ["Au", "4d", 0, 0.5, 0.25], ["O", "16n", 0, 0.2603, 0.2432]], "relaxed_in": "r²SCAN", "starting_structure": "a calculated one, made by putting other elements into a structure from the Materials Project or the Crystallography Open Database and relaxing it with the learned potential PET-OMat"}, "ground_state": {"method": "r²SCAN", "program": "our DFT code", "energy_above_hull_meV_per_atom": 0, "magnetic_order": "none"}, "notes_on_the_results": {"notes": ["VASP then ran HSE06 on five of the defect's structures and on the perfect cell, with the atoms held. Those are the states that were stable in r²SCAN or might become so, with any other spin that lay lowest in PBEsol but that neither of the two could hold, and the hybrid hasn't tested any other charge. The valence-band top is the perfect cell's highest level, moved by r²SCAN's step from its k-point to the true top, and the gap of 3.0 eV is HSE06's by our DFT code. These values leave out spin–orbit coupling, which narrows the ground state's gap by 0.04 eV.", "As the Fermi level rises through the gap, the defect's charge goes from +1 to 0, then −1, then −2. (+1/0) lies 1.32 eV above the valence-band top and 1.70 eV below the conduction-band bottom. (0/−1) lies 1.43 eV above the valence-band top and 1.59 eV below the conduction-band bottom. (−1/−2) lies 2.95 eV above the valence-band top and 0.06 eV below the conduction-band bottom.", "Counting from the valence-band top, the study from r²SCAN's energies, in the same gap, has (+1/0) at 1.36 eV; (0/−1) at 1.46 eV; (−1/−2) at 2.71 eV. Not all of that study's levels are settled.", "At a charge of +1, it has 4 O at 2.05 Å, where Ba had 8 O at 2.72 Å (of which 4 O are now 3.85 Å away), and lies 1.6 Å off the site, and one Sr atom has moved 1.1 Å away from the defect's site. At a charge of 0, with one unpaired electron and 45% of the atoms' spin on one Au, it has 4 O at 2.13 Å, where Ba had 8 O at 2.72 Å (of which 4 O are now 3.74 Å away), and lies 1.4 Å off the site. At a charge of −1, it has 4 O at 2.21 Å, where Ba had 8 O at 2.72 Å (of which 4 O are now 3.73 Å away), and lies 1.4 Å off the site. At a charge of −2, with one unpaired electron, it has 4 O at 2.21 Å, where Ba had 8 O at 2.72 Å (of which 4 O are now 3.80 Å away), and lies 1.4 Å off the site.", "Where Au has a partly filled d or f shell, its levels are less sure, since its structures and spins come from semilocal functionals, and a hybrid too can misplace such a shell. That near the conduction-band bottom, and at so high a charge, (−1/−2) may not lie in the gap at all, given the error of the correction for the cell's size.", "The charge 0 is stable by only 0.05 eV, which is within this method's error, so it may not be stable at all. In the study in r²SCAN, the last electron at a charge of −2 is bound hardly more deeply, if at all, than one that traps itself in the perfect crystal, which gains perhaps 0.25 eV with its self-interaction avoided. So it may belong or pass to the host, and that charge may not be stable. HSE06 often makes so wide a gap too narrow, by a few tenths of an eV or, in the widest, by over 2 eV, so levels may lie further from one edge or both than is given, and one just inside the true gap may be missed."], "on_the_method": {"known_error": "This sort of defect wasn't checked systematically, but donors' levels deeper than 0.1 eV were 0.3 eV from measured ones on average, and anion vacancies' 0.5 eV."}}, "run_times": {"this_property": ["Our DFT code, r²SCAN single point (15 atoms, 45 k-points): 9 s on 4 vCPUs (Intel Xeon).", "Our DFT code, HSE06 single point with band energies (15 atoms, 45 k-points, bands at 1 k-point): 44 s on 16 vCPUs (AMD EPYC).", "Our DFT code, r²SCAN single point with band energies (15 atoms, 5×5×5 k-mesh, bands at 4 k-points): 12 s on 4 vCPUs (Intel Xeon).", "Our DFT code, r²SCAN DFPT Γ-point phonons, permittivity and Born charges with their ground state (15 atoms, 4×4×4 k-mesh, further k-points of its own for the field's response): 43 s on 16 vCPUs (AMD EPYC).", "pydefect, finite-size charge corrections, 28 runs: 2 to 4 s each on 4 vCPUs, summing to 73 s.", "Its runs, timed or not, include those on the perfect crystal, and the semilocal search for the defect's structures."]}}